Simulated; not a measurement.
{"formula": "YRh2Ga", "space_group": "P4/mmm", "property": "relaxed structure and formation energy", "method": {"name": "r²SCAN", "program": "dft", "known_error": "On alloys and other crystals with few anions or none in our tests, it missed measured formation enthalpies by 0.05 eV per atom and volumes by 1.5% on average. Its competing phases and elements may have used any of our builds. Put on one zero, their energies agreed within 0.13 meV per atom in nine of ten, but about one magnetic run in fifty ended in another state."}, "notes": ["A learned potential took the relaxation's first steps, and DFT finished it. No distortion of lower symmetry was looked for, except any that an order of spins or orbitals brings, so the crystal may be unstable against one.", "The hull is built from a list of measured and predicted phases of these elements, in the same method. Most of those were relaxed by a learned potential and then loosely by DFT, which in a few left the potential's cell as it was.", "In our tests the cohesive energies of 22 transition metals missed by 0.4 eV per atom on average, and a compound carries its elements' errors in proportion.", "The states at the Fermi level are averaged over about 0.1 eV.", "The formation energy is relative to hcp Y (ferromagnetic in r²SCAN, unlike the real metal; the moments lower that metal by about 40 meV per Y atom), fcc Rh and α-Ga."], "structure": {"cell": {"a": 4.332, "c": 3.5}, "sites": [["Y", "1a", 0, 0, 0], ["Rh", "2e", 0, 0.5, 0.5], ["Ga", "1c", 0.5, 0.5, 0]], "relaxed_in": "r²SCAN", "before_relaxation": {"source": "a calculated one from the Open Quantum Materials Database", "space_group": "P4/mmm", "cell": {"a": 4.371, "c": 3.525}, "sites": [["Y", "1a", 0, 0, 0], ["Rh", "2e", 0, 0.5, 0.5], ["Ga", "1c", 0.5, 0.5, 0]]}}, "values": {"formation_energy_eV_per_atom": -0.83, "energy_above_hull_meV_per_atom": 64, "cohesive_energy_eV_per_atom": 5.29, "band_gap_eV": 0.0, "states_at_fermi_level_per_eV_per_atom": 0.18, "unenhanced_sommerfeld_coefficient_mJ_per_K2_per_mol_of_atoms": 0.42, "density_g_per_cm3": 9.21, "volume_Å3_per_atom": 16.42, "magnetic_order": "none", "dimensions_of_bonding": 3, "is_polar": false, "nearest_neighbours_Å": {"Rh–Ga": 2.78, "Y–Rh": 2.78}, "neighbours": {"Y": "8 Rh at 2.78 Å, 4 Ga at 3.06 Å and 2 Y at 3.50 Å", "Rh": "4 Y at 2.78 Å, 4 Ga at 2.78 Å and 4 Rh at 3.06 Å", "Ga": "8 Rh at 2.78 Å and 4 Y at 3.06 Å"}, "shortest_distances_of_other_pairs_Å": {"Ga–Ga": 3.5}, "lowest_mixture_of_other_formulas": [{"formula": "Y4Rh9Ga5", "space_group": "R-3m", "share_of_atoms": 0.75, "formation_energy_eV_per_atom": -0.886, "structure_is_by_analogy": true}, {"formula": "Y2Rh3Ga", "space_group": "R-3m", "share_of_atoms": 0.25, "formation_energy_eV_per_atom": -0.904, "structure_is_from": "OQMD"}], "energy_above_that_mixture_meV_per_atom": 61}, "notes_on_the_results": {"notes": ["The crystal lies 64 meV per atom above another structure of this formula, one from Alexandria in space group R-3m. That structure has a formation energy of −0.894 eV per atom and 17.2 Å³ per atom, and is listed with 12 atoms in its primitive cell. On its own mesh of k-points, that structure's gap is zero in r²SCAN.", "No lower state came from starting with parallel spins.", "Its electrons could fill whole bands, but these overlap the next by at least 1.32 eV."]}, "run_times": {"relaxation_and_ground_state": ["The learned potential PET-MAD, first guess at the structure, which DFT may not use (4 atoms): 11 s on 4 vCPUs (AMD EPYC).", "r²SCAN single point, 4 runs (4 atoms): from 5 s (448 k-points, light settings) to 8 s (448 k-points, spin-polarised, light settings) on 4 vCPUs (Intel Xeon), summing to 29 s.", "r²SCAN relaxation (4 atoms, 588 k-points, 5 steps): 11 s on 4 vCPUs (Intel Xeon).", "r²SCAN relaxation (4 atoms, 3,146 k-points, 5 steps): 14 s on 16 vCPUs (Intel Xeon).", "r²SCAN single point with band energies (4 atoms, 686 k-points, bands at 312 k-points): 11 s on 4 vCPUs (Intel Xeon).", "Together these used 7.9 vCPU-minutes."]}}